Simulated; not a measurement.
{"formula": "SrCu2GeS4", "space_group": "Pmn2_1", "property": "effective masses", "method": {"name": "r²SCAN without spin–orbit coupling or phonons, as the bare bands' conductivity masses, averaged over each edge's carriers at 300 K", "program": "The DFT code and BoltzTraP2 26.3.1", "known_error": "In our tests against HSE06 with spin–orbit coupling, r²SCAN's mean masses were 8% off for the electrons of 12 semiconductors and 13% off for the holes of nine, which were mostly too light."}, "notes": ["A carrier's mass is the harmonic mean over directions.", "The distance to the next band is the least at one k-point, among the states within 0.1 eV of the edge.", "Coordinates of k are in the reciprocal axes of the conventional cell.", "The remaining notes are on the crystal's structure and ground state.", "r²SCAN puts Cu's and Ag's filled d levels too high, so such a compound's gap is typically 0.6 to 1.1 eV too narrow, and can close."], "structure": {"cell": {"a": 8.662, "b": 6.229, "c": 6.295}, "sites": [["Sr", "2a", 0, 0.246, 0], ["Cu", "4b", 0.2502, 0.6912, 0.0043], ["Ge", "2a", 0, 0.8006, 0.4914], ["S", "2a", 0, 0.1542, 0.54], ["S", "2a", 0, 0.7625, 0.137], ["S", "4b", 0.1993, 0.6431, 0.6486]], "relaxed_in": "r²SCAN", "starting_structure": "a calculated one from the Alexandria database"}, "values": {"electron_mass_mₑ": 0.25, "electron_masses_by_direction_mₑ": {"along c": 0.23, "along a": 0.25, "along b": 0.27}, "electron_density_of_states_mass_mₑ": 0.24, "effective_density_of_conduction_states_at_300_K_per_cm3": 2.9e+18, "conduction_bottom_at": "Γ", "distance_to_the_next_conduction_band_eV": 0.71, "hole_mass_mₑ": 1.2, "hole_masses_by_direction_mₑ": {"along b": 0.69, "along c": 1.8, "along a": 2.1}, "hole_density_of_states_mass_mₑ": 1.5, "effective_density_of_valence_states_at_300_K_per_cm3": 4.7e+19, "valence_top_at": "zone-boundary point k = (0, 0.5, 0)", "distance_to_the_next_valence_band_eV": 0.09}, "ground_state": {"method": "r²SCAN", "program": "dft", "energy_above_hull_meV_per_atom": 53, "magnetic_order": "none"}, "notes_on_the_results": {"notes": ["The remaining notes are on the crystal's structure and ground state.", "The crystal lies 53 meV per atom above another structure of this formula, one from the Materials Project in space group P3_221."]}, "run_times": {"this_property": ["r²SCAN single point with band energies, 6 runs (16 atoms, 36 k-points): from 13 s (bands at 36 k-points) to 48 s (bands at 217 k-points) on 16 vCPUs (AMD EPYC), summing to 3.0 min.", "BoltzTraP2, band interpolation and Boltzmann transport (16 atoms, 5 bands, 544 irreducible k-points): 14 s on 4 vCPUs (AMD EPYC).", "Together these used 49 vCPU-minutes."]}}